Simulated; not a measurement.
{"property": "core-level binding energies and their shifts (XPS)", "surface": "bare GaAs(110)", "species": "N2O (nitrous oxide), after a reaction on the surface. It is split into N2 (with no bond to the surface) and O (bonded to the surface's Ga). Within the adsorbate 1 N–O bond opened. Within the slab 1 As–Ga bond opened and 1 As–As bond formed.", "structure_from": "r²SCAN+rVV10 in our DFT code relaxed it, after a search with a learned potential. That search was for the whole adsorbate and met this product on the way, so other products may lie lower, and the barrier to it wasn't calculated. In that functional it lies at -2.31 eV from the clean slab and the free adsorbate.", "series": ["Core levels of the products of the adsorption of oxidants on bare GaAs(110), changing the oxidant", "Core levels of the products of the adsorption of N2O on the bare (110) faces of zinc-blende semiconductors, changing the compound"], "slab": "The slab was cut from the bulk crystal, with 5 atomic layers and a bare, relaxed back. The lowest 2 are held. Here its cell has 30 Ga, 30 As, 2 N and O in all, on 1.35 nm², which makes 0.74 of the added species per nm².", "definition": "A binding energy is the energy that takes one electron out of that atom's core shell, with the other electrons relaxed and the nuclei held, as in the main line of an X-ray photoelectron spectrum (XPS). It counts from the clean face's vacuum level, with the substrate's own lines held where they are on the clean face, as spectra are aligned in practice. A measured spectrum counts from the sample's Fermi level, and so lies several eV lower, so it's the distances between the lines here, the substrate's included, that compare with one. A shift is this line less the other, so that a positive one is a higher binding energy. Its initial-state part is the change in the depth of the shell's Kohn–Sham level without a hole, and its final-state part is the rest, which is negative where the hole is better screened. Satellites, multiplets and vibrations are left out.", "method": "Plane-wave PAW DFT in VASP 6.6.1, in r²SCAN, HSE06 and PBEsol, all on that one structure, with a cutoff of 450 eV, real-space projectors, Gaussian smearing of 0.05 eV, a shifted 2×2 mesh, and the Coulomb kernel cut off across the vacuum. The PAW files are Ga_d, As_GW, N_GW and O. Each energy is the difference of two self-consistent total energies, with and without the hole (ΔSCF). The hole is spherical and has no spin, and the rest of the core is frozen. The runs have no spin. The electron leaves the slab. Our own classical correction turns the thin slab, with a hole in every cell, into a thick solid with one hole. It treats the hole as a charge in a layered dielectric (after Komsa and Pasquarello, Phys. Rev. Lett. 110, 095505, 2013), whose permittivity is the slab's own answer to a field in r²SCAN. With a hole the bands' fillings are held, with few or no empty bands, so VASP's warnings of too few bands and of their order are expected. The energy is minimised until a step gains under 3 meV, or for at most 16 steps (twice, if those still gain over 30), in PBEsol from the ground state's orbitals, and then in each other functional from the last one's. That aims at the state which grows out of the ground state, though where the hole pulls an empty level down, electrons can drift into it. HSE06 took one point of that mesh, plus r²SCAN's change from there to the whole mesh. Charges are Bader's, from critic2, and count the hole's own. They're only a rough guide to a shift, since a hole makes its atom's basin swell, and the border between two atoms of one element moves easily. So a species' gain of Bader electrons overstates what the hole draws from the slab, most of all where its atom is bonded to the surface. A bond here is a distance within about 0.4 Å of the sum of two covalent radii.", "scale": "The calculation gives only differences, so each functional is made to match one measured line of each element, which no shift depends on: O 1s at 539.9 eV in H2O gas (as given by Ozaki et al., 2016); N 1s at 405.52 eV in NH3 gas (as given by Jana and Herbert, 2023); Ga 2p3/2 at 1116.4 eV from the Fermi level in gallium (as given by the X-Ray Data Booklet), with HSE06 made to match r²SCAN on GaMe3 gas instead; As 3d5/2 at 41.7 eV from the Fermi level in arsenic (as given by the X-Ray Data Booklet), with HSE06 made to match r²SCAN on AsH3 gas instead. ", "known_errors": "Our lab check was on bare and ended faces of Si, Ge, diamond and SiC, small organic molecules on Si and Ge, and bare III–V faces. r²SCAN missed 31 measured shifts between two lines of one element in one sample by 0.12 eV on average, or 25% of their mean size (HSE06 by 0.12 eV and PBEsol by 0.14 eV), and by 0.6 at most, and had the right sign in 24 of the 25 of 0.2 eV or more. It missed 6 distances between lines of unlike elements by 0.17 eV on average, or 0.06% (HSE06 by 0.16 eV and PBEsol by 0.24 eV), and by 0.3 at most. In a change of those from one species or surface to another it missed by 0.23 eV, or 25% of the changes' mean size. That met our own marks. It had no case like this one, with such a species on this sort of substrate, so these values' errors may be larger. The scale of Ga and As is set in a metallic crystal, and carries over to other materials less well. On such scales r²SCAN's binding energies of gases were off from measurements by -0.1 to +0.1 eV for Sn, -1.2 to -0.3 eV for Ti, -1.1 to -0.3 eV for Cr, +0.3 to +0.4 eV for Fe and +0.2 to +0.9 eV for Co (at most 0.3%), and no other element was tested. A distance between such a line and another element's has that error too, and shifts between like compounds should be surer. On the molecules by which we chose the PAW files, r²SCAN's shifts differed on average from those of all-electron PySCF, whose whole core relaxes, by 0.03 eV for O (2%; 8 molecules; 0.05 eV in the final-state part alone), 0.04 eV for N (1%; 8 molecules; 0.02 eV in the final-state part alone), 0.04 eV for Ga (2%; 4 molecules; 0.29 eV in the final-state part alone) and 0.07 eV for As (3%; 3 molecules; 0.03 eV in the final-state part alone). In tests on a few insulators and semiconductors, a line moved by 0.03 eV on average and 0.16 at most with the holes twice as far apart, at the same coverage (21 holes, in PBEsol); by 0.03 eV on average and 0.10 at most with a thicker slab (9 holes, in PBEsol); by 0.01 eV on average and 0.08 at most with a finer k-mesh (15 holes, in PBEsol); by 0.03 eV on average and 0.13 at most with a cutoff of 600 eV and exact projectors (9 holes, in r²SCAN). Between our thin slabs of one compound, the distance of the substrate's own lines from each other varies by up to about 0.4 eV (0.7 in SrTiO₃). No shift of a surface species from a free molecule was checked against measurements, and such a one also has the error of the face's vacuum level. The lines are for this coverage, and include the field of the species in the other cells. In three PBEsol tests outside metals, a quarter of the coverage moved a line by 0.14 to 0.37 eV, or 14 to 27% of the species' change to the vacuum level. A line also depends on its structure: bonds 0.02 Å shorter moved one molecule's Hf 4f by 0.22 eV.", "substrate": {"about": "Its own lines are of a hole on one atom near the clean slab's middle, which is only 4 Å under its outermost atoms, moved by their initial-state shifts to the mean of that element's atoms there.", "binding_energy_eV": {"Ga 2p3/2": {"r²SCAN": 1121.82, "HSE06": 1121.84, "PBEsol": 1121.66}, "As 3d5/2": {"r²SCAN": 45.7, "HSE06": 45.74, "PBEsol": 45.76}}, "electronic_permittivity_in_the_slab's_middle_in_r²SCAN": 12.6, "change_of_the_vacuum_level_from_the_clean_face's_in_r²SCAN_eV": -0.07}, "lines": [{"line": "O 1s", "atom": "O1", "which_is": "O, bonded to 3 Ga of the surface", "atoms_like_it_with_itself": 1, "bond_lengths_ang": {"surface Ga": [1.89, 2.01, 2.01]}, "height_over_the_clean_face's_outermost_heavy_atom_ang": -0.9, "binding_energy_eV": {"r²SCAN": 535.09, "HSE06": 535.01, "PBEsol": 535.17}, "shifts": [{"from": "free N2O's O bonded to N", "eV": {"r²SCAN": -6.72, "HSE06": -6.67, "PBEsol": -6.65}, "initial-state_part_in_r²SCAN_eV": -2.28, "final-state_part_in_r²SCAN_eV": -4.44}], "in_r²SCAN": {"bader_charge_without_and_with_the_hole_e": [-1.26, -0.81], "species'_gain_of_bader_electrons_with_the_hole": 0.55, "correction_for_the_hole's_images_already_included_eV": 2.04}}, {"line": "N 1s", "atom": "N2", "which_is": "N in N2 (which has no bond to the surface), bonded to N", "atoms_like_it_with_itself": 2, "bond_lengths_ang": {"N": [1.09]}, "height_over_the_clean_face's_outermost_heavy_atom_ang": 1.5, "doubt": "Its energy was slow to settle, probably as electrons drifted into a level that the hole pulls down. So every functional's value may include some or all of that transfer, and a measured line may be split, or lie higher. The hole draws much of an electron from the slab, although its species has no bond to the surface. That state may be weak in a spectrum, whose main line would then lie higher.", "binding_energy_eV": {"r²SCAN": 406.2, "HSE06": 406.72, "PBEsol": 405.99}, "shifts": [{"from": "free N2O's N bonded to N", "eV": {"r²SCAN": -2.32, "HSE06": -2.01, "PBEsol": -2.48}, "initial-state_part_in_r²SCAN_eV": 0.77, "final-state_part_in_r²SCAN_eV": -3.09}], "in_r²SCAN": {"bader_charge_without_and_with_the_hole_e": [null, -0.67], "species'_gain_of_bader_electrons_with_the_hole": 0.73, "correction_for_the_hole's_images_already_included_eV": 2.07}}, {"line": "Ga 2p3/2", "atom": "Ga3", "which_is": "surface Ga bonded to 3 As, and to O of the species", "atoms_like_it_with_itself": 3, "bond_lengths_ang": {"As": [2.45, 2.58, 2.65], "species O": [2.01]}, "height_over_the_clean_face's_outermost_heavy_atom_ang": -0.4, "binding_energy_eV": {"r²SCAN": 1121.84, "HSE06": 1121.88, "PBEsol": 1121.67}, "shifts": [{"from": "the substrate's own line", "eV": {"r²SCAN": 0.02, "HSE06": 0.05, "PBEsol": 0.02}, "initial-state_part_in_r²SCAN_eV": -0.34, "final-state_part_in_r²SCAN_eV": 0.36}], "in_r²SCAN": {"bader_charge_without_and_with_the_hole_e": [0.89, 0.84], "range_of_the_like_atoms'_initial-state_shifts_from_this_one_eV": [0.0, 0.33], "correction_for_the_hole's_images_already_included_eV": 2.06}}, {"line": "As 3d5/2", "atom": "As4", "which_is": "surface As bonded to 3 Ga and As", "atoms_like_it_with_itself": 1, "bond_lengths_ang": {"Ga": [2.48, 2.5, 2.5], "As": [2.64]}, "height_over_the_clean_face's_outermost_heavy_atom_ang": -0.2, "binding_energy_eV": {"r²SCAN": 46.2, "HSE06": 46.25, "PBEsol": 46.22}, "shifts": [{"from": "the substrate's own line", "eV": {"r²SCAN": 0.5, "HSE06": 0.51, "PBEsol": 0.46}, "initial-state_part_in_r²SCAN_eV": 0.54, "final-state_part_in_r²SCAN_eV": -0.04}], "in_r²SCAN": {"bader_charge_without_and_with_the_hole_e": [-0.56, -0.66], "correction_for_the_hole's_images_already_included_eV": 2.05}}, {"line": "As 3d5/2", "atom": "As5", "which_is": "surface As bonded to 2 Ga and As", "atoms_like_it_with_itself": 1, "bond_lengths_ang": {"Ga": [2.58, 2.58], "As": [2.64]}, "height_over_the_clean_face's_outermost_heavy_atom_ang": 1.0, "binding_energy_eV": {"r²SCAN": 45.65, "HSE06": 45.76, "PBEsol": 45.7}, "shifts": [{"from": "the substrate's own line", "eV": {"r²SCAN": -0.04, "HSE06": 0.02, "PBEsol": -0.06}, "initial-state_part_in_r²SCAN_eV": 0.12, "final-state_part_in_r²SCAN_eV": -0.16}], "in_r²SCAN": {"bader_charge_without_and_with_the_hole_e": [-0.3, -0.43], "correction_for_the_hole's_images_already_included_eV": 2.02}}], "agreement_of_the_functionals": {"shifts_whose_sign_they_agree_on": 3, "shifts_whose_sign_they_disagree_on": 0, "other_shifts_within_0.1_eV_of_zero_in_one_or_more": 2, "their_mean_span": "0.14 eV, or 7% of the shifts' mean size"}, "clean_face's_top_atoms'_binding_energies_in_r²SCAN_eV": ["As bonded to 3 Ga, 0.0 Å deep: 45.49", "Ga bonded to 3 As, 0.7 Å deep: 1122.11"], "structure": {"about": "In Å, with z along the outward normal. The atoms with lines are numbered, and the rest of the species and the slab's nearest atoms follow.", "cell_ang": [[11.98, 0.0, 0.0], [0.0, 11.295, 0.0], [0.0, 0.0, 21.0]], "atoms": ["O1 0.00 0.00 0.00", "N2 0.95 2.66 2.38", "Ga3 1.56 -1.19 0.45", "As4 0.00 -4.98 0.66", "As5 0.00 -2.65 1.90", "N 0.50 1.73 2.71", "Ga 0.00 1.43 -1.24", "Ga -1.56 -1.19 0.45", "As 1.99 -2.62 -1.49", "Ga 0.00 -4.00 -1.61", "Ga -2.07 -6.32 0.25", "Ga 2.06 -6.33 0.26", "As 3.78 0.18 0.94", "As 0.00 0.21 -3.38"]}, "run_times": ["the ground state of a slab in VASP, in PBEsol and then r²SCAN, with its answer to a field (63 atoms): 801 s on 16 vCPUs (AMD EPYC).", "the ground state of a slab in VASP, in PBEsol and then r²SCAN and then HSE06 (63 atoms): 835 s on 16 vCPUs (Intel Xeon).", "a core hole of a slab in VASP, in PBEsol and then r²SCAN, 5 runs (63 atoms): 420 to 632 s each on 16 vCPUs (AMD EPYC, Intel Xeon).", "a core hole of a slab in VASP, in PBEsol and then r²SCAN and then HSE06, 5 runs (63 atoms): 773 to 1,093 s each on 16 vCPUs (AMD EPYC, Intel Xeon)."]}